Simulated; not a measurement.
{"formula": "Sr3Zn4Ge4", "space_group": "Immm", "property": "Bader charges", "method": {"name": "r²SCAN, with Bader's analysis of the density", "program": "our DFT code", "known_error": "In our tests on over 100 crystals, our DFT code's and VASP's mean charges of an element differed by 0.01 e in the median, and by about 0.3 e at most, in perchlorates, where our DFT code's match a calculation with all the electrons."}, "notes": ["Sites are numbered by element in the order of the structure's list, and are given only where an element's atoms differ by 0.05 e or more.", "A Bader charge is not an oxidation state: in a salt it's usually smaller, and in an alloy it also counts how the atoms share the space.", "Our own script averages the atoms' charges, and gives any maximum of the density on a bond between two like atoms of a non-metal or metalloid to those atoms.", "Electrons between the atoms, as in an electride, count as an atom's unless the density has a maximum there."], "structure": {"cell": {"a": 4.319, "b": 4.499, "c": 25.321}, "sites": [["Sr", "2a", 0, 0, 0], ["Sr", "4j", 0.5, 0, 0.1497], ["Zn", "4i", 0, 0, 0.2506], ["Zn", "4j", 0.5, 0, 0.4042], ["Ge", "4i", 0, 0, 0.4501], ["Ge", "4j", 0.5, 0, 0.306]], "relaxed_in": "r²SCAN", "starting_structure": "a calculated one from the Alexandria database"}, "values": {"mean_charges_e": {"Sr": 1.38, "Zn": -0.05, "Ge": -0.98}, "charges_of_unlike_sites_e": {"Zn1": 0.11, "Zn2": -0.21}, "mean_basin_volumes_Å3": {"Sr": 19.5, "Zn": 19.2, "Ge": 27.6}}, "ground_state": {"method": "r²SCAN", "program": "our DFT code", "energy_above_hull_meV_per_atom": 6, "magnetic_order": "none"}, "run_times": {"this_property": ["Our DFT code, r²SCAN single point with Bader charges (11 atoms, 432 k-points): 16 s on 16 vCPUs (AMD EPYC)."]}}